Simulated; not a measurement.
{"formula": "Na4HgP2", "space_group": "R-3m", "property": "electric field gradients and quadrupole couplings", "method": {"name": "r²SCAN+rVV10", "program": "dft", "known_error": "These runs use's own PAW data, which differ from the ground state's."}, "notes": ["The gradients are for atoms at rest. Vzz is the tensor's principal value of largest size. A coupling is the size of eQVzz/h, for the isotope's tabulated quadrupole moment Q (Stone, IAEA, INDC(NDS)-0833, 2021). A site's number counts its element's sites in the structure's order.", "Spin–orbit coupling is left out, which can move the gradients at and beside Hg. In our tests it moved some heavy elements' by next to nothing, and Bi's in Bi₂Se₃ by over half.", "We haven't compared a gradient at Hg with measurement, so the known error doesn't cover it.", "The remaining notes are on the crystal's structure and ground state.", "Without spin–orbit coupling, a narrow gap in r²SCAN+rVV10 of a compound of Sb, Te, Hg or Tl can be too wide as well as too narrow."], "values": {"sites": {"Na1": {"Vzz_1e21_V_per_m2": 0.39, "asymmetry": 0.0, "isotope": "23Na", "quadrupole_coupling_size_MHz": 0.992, "highest_NQR_line_MHz": 0.496}, "Na2": {"Vzz_1e21_V_per_m2": 1.88, "asymmetry": 0.0, "isotope": "23Na", "quadrupole_coupling_size_MHz": 4.72, "highest_NQR_line_MHz": 2.36}, "Hg": {"Vzz_1e21_V_per_m2": -78.7, "asymmetry": 0.0, "Vzz_axis": "along c (towards a neighbouring P)", "isotope": "201Hg", "quadrupole_coupling_size_MHz": 737, "highest_NQR_line_MHz": 368}, "P": {"Vzz_1e21_V_per_m2": 6.3, "asymmetry": 0.0}}}, "structure": {"cell": {"a": 4.949, "c": 25.442}, "sites": [["Na", "6c", 0, 0, 0.2066], ["Na", "6c", 0, 0, 0.4019], ["Hg", "3a", 0, 0, 0], ["P", "6c", 0, 0, 0.0937]], "relaxed_in": "r²SCAN+rVV10", "starting_structure": "a measured one from the Crystallography Open Database"}, "ground_state": {"method": "r²SCAN+rVV10", "program": "dft", "energy_above_hull_meV_per_atom": 0, "magnetic_order": "none"}, "run_times": {"this_property": ["r²SCAN+rVV10 single point with electric field gradients (7 atoms, 256 k-points): 28 s on 4 vCPUs (Intel Xeon)."]}}